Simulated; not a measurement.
{"formula": "Sr2Ag(AsO4)2", "space_group": "C2/m", "property": "effective masses", "method": {"name": "r²SCAN without spin–orbit coupling or phonons, as the bare bands' conductivity masses, averaged over each edge's carriers at 300 K", "program": "The DFT code and BoltzTraP2 26.3.1", "known_error": "We have no test on magnets or on bands as narrow as its electrons' and holes', whose masses depend strongly on the functional, and whose real carriers often hop as small polarons."}, "notes": ["A carrier's mass is the harmonic mean over directions.", "The distance to the next band is the least at one k-point, among the states within 0.1 eV of the edge.", "The masses are averaged over magnetic domains.", "The moments are held in their order, which a real crystal may have lost at 300 K. Another order, even of nearly the same energy, can halve or double a heavy mass.", "Values are capped at 50 mₑ. A heavier mass is only rough, and the interpolation's noise can make it far too light.", "The remaining notes are on the crystal's structure and ground state.", "r²SCAN can choose the wrong magnetic order, or give one to a crystal that really has none."], "caution": "Some of these results are doubtful; see the notes after them.", "structure": {"cell": {"a": 12.043, "b": 5.409, "c": 6.699, "beta": 108.06}, "sites": [["Ag", "2a", 0, 0, 0], ["Sr", "4i", 0.3319, 0, 0.2792], ["As", "4i", 0.3494, 0, 0.7798], ["O", "4i", 0.216, 0, 0.6024], ["O", "4i", 0.4536, 0, 0.6644], ["O", "8j", 0.142, 0.2522, 0.0565]], "relaxed_in": "r²SCAN", "starting_structure": "a calculated one, made by putting other elements into a structure from the Materials Project or the Crystallography Open Database and relaxing it with the learned potential PET-OMat"}, "values": {"electron_mass_mₑ": 3.6, "electron_masses_by_direction_mₑ": {"along b": 1.8, "along a": 3.5, "normal to the ab plane": "over 50"}, "electron_density_of_states_mass_mₑ": 5.2, "effective_density_of_conduction_states_at_300_K_per_cm3": 3e+20, "distance_to_the_next_conduction_band_of_its_spin_eV": 2.32, "hole_mass_mₑ": 4.0, "hole_masses_by_direction_mₑ": {"along b": 2.3, "at 2° from a": 3.4, "at 2° from the normal to the ab plane": 41}, "hole_density_of_states_mass_mₑ": 4.5, "effective_density_of_valence_states_at_300_K_per_cm3": 2.4e+20, "distance_to_the_next_valence_band_of_its_spin_eV": 1.01}, "ground_state": {"method": "r²SCAN", "program": "dft", "energy_above_hull_meV_per_atom": 21, "magnetic_order": "antiferromagnetic"}, "notes_on_the_results": {"notes": ["Electrons: 1.84 mₑ along b, 3.55 along a and 130 normal to the ab plane, with a harmonic mean of 3.60. Their density-of-states mass, with all bands and valleys, is 5.22 mₑ. At the edge's own wavevector, the next band of its spin lies 3.59 eV higher. Among the states within 0.1 eV of the edge, that vertical distance falls to about 2.32 eV.", "The gap of these bands, 0.82 eV, is well under HSE06's, 2.22, so their edges may be other states than the real ones, or have other shapes.", "The magnetic cell is twice as large as the crystal's primitive cell. That folds the bands, so the next band can be the same one, brought from another wavevector.", "The remaining notes are on the crystal's structure and ground state.", "Without a U, the gap in r²SCAN of a compound with moments on an open d shell can be several times too narrow."]}, "run_times": {"this_property": ["r²SCAN single point with band energies, 5 runs (26 atoms, 112 k-points, spin-polarised): from 45 s (bands at 71 k-points) to 99 s (bands at 320 k-points) on 16 vCPUs (AMD EPYC), summing to 7.1 min.", "BoltzTraP2, band interpolation and Boltzmann transport (26 atoms, 4 bands, 553 irreducible k-points): 4 s on 4 vCPUs (Intel Xeon).", "Together these used 1.9 vCPU-hours."]}}